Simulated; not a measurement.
{"formula": "C8H10N4Se2", "space_group": "C2/c", "property": "Bader charges", "method": {"name": "r²SCAN+rVV10, with Bader's analysis of the density", "program": "our DFT code", "known_error": "In our tests on over 100 crystals, our DFT code's and VASP's mean charges of an element differed by 0.01 e in the median, and by about 0.3 e at most, in perchlorates, where our DFT code's match a calculation with all the electrons."}, "notes": ["Sites are numbered by element in the order of the structure's list, and are given only where an element's atoms differ by 0.05 e or more.", "A Bader charge is not an oxidation state: in a salt it's usually smaller, and in an alloy it also counts how the atoms share the space.", "Our own script averages the atoms' charges, and gives any maximum of the density on a bond between two like atoms of a non-metal or metalloid to those atoms.", "The remaining notes are on the crystal's structure and ground state.", "In a crystal of molecules, the gap in r²SCAN+rVV10 was typically 35 to 45% narrower than by G₀W₀ in our tests."], "structure": {"cell": {"a": 12.099, "b": 7.475, "c": 11.285, "beta": 98.14}, "sites": [["C", "8f", 0.0969, 0.2048, 0.0495], ["C", "8f", 0.1264, 0.3349, 0.85], ["C", "8f", 0.1433, 0.479, 0.5022], ["C", "8f", 0.1601, 0.3915, 0.3987], ["H", "8f", 0.0102, 0.1625, 0.026], ["H", "8f", 0.152, 0.091, 0.0425], ["H", "8f", 0.1438, 0.4368, 0.5938], ["H", "8f", 0.1089, 0.2575, 0.1404], ["H", "8f", 0.1791, 0.2518, 0.3877], ["N", "8f", 0.1224, 0.3469, 0.9702], ["N", "8f", 0.1489, 0.4924, 0.8045], ["Se", "8f", 0.1003, 0.1233, 0.7606]], "relaxed_in": "r²SCAN+rVV10", "starting_structure": "a measured one from the Crystallography Open Database"}, "values": {"mean_charges_e": {"C": 0.49, "H": 0.09, "N": -1.28, "Se": 0.18}, "charges_of_unlike_sites_e": {"C1": 0.32, "C2": 0.83, "C3": 0.35, "C4": 0.45, "H1": 0.05, "H2": 0.06, "H3": 0.15, "H4": 0.08, "H5": 0.08, "N1": -1.32, "N2": -1.24}, "mean_basin_volumes_Å3": {"C": 9.5, "H": 6.2, "N": 13.4, "Se": 30.0}}, "ground_state": {"method": "r²SCAN+rVV10", "program": "our DFT code", "energy_above_hull_meV_per_atom": 223, "magnetic_order": "none"}, "notes_on_the_results": {"notes": ["The remaining notes are on the crystal's structure and ground state.", "Its volume ends 6% smaller than in the measured structure from which it began. The calculation leaves out thermal and zero-point expansion."]}, "run_times": {"this_property": ["Our DFT code, r²SCAN+rVV10 single point with Bader charges (48 atoms, 84 k-points): 24 s on 16 vCPUs (AMD EPYC)."]}}